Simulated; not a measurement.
{"formula": "AlSbO3", "space_group": "P2_12_12_1", "property": "spin–orbit splittings at the band edges", "method": {"name": "r²SCAN with spin–orbit coupling", "program": "dft", "known_error": "In our tests on 11 semiconductors with no atom heavier than tellurium, r²SCAN's split-off energies were typically 5% under the measured ones (in Carrier and Wei, arXiv:cond-mat/0403409), while its gaps are usually too narrow, and its spin splittings have had only one test against measurement (Sakano et al., arXiv:1205.3005)."}, "notes": ["The bands, and so the gap, were made self-consistent with spin–orbit coupling, with no atom moved.", "Coordinates of k are in the reciprocal axes of the conventional cell.", "The remaining notes are on the crystal's structure and ground state.", "The gap in r²SCAN+rVV10 is typically 20 to 30% too narrow, by our tests."], "caution": "The crystal's structure or ground state is in some doubt; see the notes after the results.", "structure": {"cell": {"a": 5.025, "b": 5.39, "c": 11.162}, "sites": [["Al", "4a", 0.2439, 0.0819, 0.4885], ["Sb", "4a", 0.2455, 0.4346, 0.191], ["O", "4a", 0.0943, 0.6511, 0.0495], ["O", "4a", 0.1058, 0.9606, 0.8482], ["O", "4a", 0.234, 0.1518, 0.0906]], "relaxed_in": "r²SCAN+rVV10", "starting_structure": "a calculated one from the Materials Project"}, "values": {"r²SCAN_gap_without_the_coupling_eV": 4.4, "r²SCAN_gap_with_the_coupling_eV": 4.37, "valence_top_at": "near k = (0, 0.33, 0)", "conduction_bottom_at": "near k = (0.48, 0.44, 0)", "valence_spin_splitting_meV": 13, "conduction_spin_splitting_meV": 9}, "ground_state": {"method": "r²SCAN+rVV10", "program": "dft", "energy_above_hull_meV_per_atom": 117, "magnetic_order": "none"}, "notes_on_the_results": {"notes": ["Without the coupling, neither edge is a threefold level that lies clear of the other bands, so no split-off energy is given.", "Spins at the valence edge: the band's two branches lie 13 meV apart. The edge lies 0.194 Å⁻¹ from the zone-boundary point k = (0, 0.5, 0), where time reversal makes them meet, and 84 meV higher than the band there. That is more than the splitting, so the edge has been moved by something else, and no linear coefficient describes it.", "Spins at the conduction edge: the band's two branches lie 8.7 meV apart. The edge lies 0.077 Å⁻¹ from the zone-boundary point k = (0.5, 0.5, 0), where time reversal makes them meet, and 6.5 meV lower than the band there. At that point the level is fourfold, or nearly, so no one linear coefficient describes it. In the directions that were tried, a step of 0.004 Å⁻¹ parts the two levels nearest the gap as an α of up to 0.08 eV Å would, which doesn't count.", "The remaining notes are on the crystal's structure and ground state.", "The crystal's relaxation began in space group P2_1 with 20 atoms in the primitive cell, and ended within 0.03 Å of the higher symmetry of space group P2_12_12_1.", "Another structure of this formula, one from Alexandria in space group R-3, lies 116 meV per atom below the crystal."]}, "run_times": {"this_property": ["r²SCAN single point (20 atoms, 36 k-points): 16 s on 4 vCPUs (AMD EPYC).", "r²SCAN single point (20 atoms, 128 k-points): 12 s on 16 vCPUs (AMD EPYC).", "r²SCAN single point with band energies, 2 runs (20 atoms, 36 k-points): 15 s (bands at 40 k-points) and 17 s (bands at 99 k-points) on 16 vCPUs (AMD EPYC).", "r²SCAN single point with band energies (20 atoms, 36 k-points, bands at 15 k-points): 21 s on 4 vCPUs (AMD EPYC).", "r²SCAN+SOC single point with band energies (20 atoms, 36 k-points, with a search for the band edges over many further k-points): 69 s on 16 vCPUs (AMD EPYC).", "Together these used 33 vCPU-minutes."]}}